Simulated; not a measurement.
{"formula": "Lu2TiO5", "space_group": "C2/c", "property": "electric field gradients and quadrupole couplings", "method": {"name": "r²SCAN", "program": "dft", "known_error": "In our tests on 74 crystals, 83 quadrupole couplings of various elements lay typically 10% from the measured ones, and within 25% four times in five, though small ones can be far off."}, "notes": ["The gradients are for atoms at rest. Vzz is the tensor's principal value of largest size. A coupling is the size of eQVzz/h, for the isotope's tabulated quadrupole moment Q (Stone, IAEA, INDC(NDS)-0833, 2021). A site's number counts its element's sites in the structure's order.", "Spin–orbit coupling is left out, which can move the gradients at and beside Lu. In our tests it moved some heavy elements' by next to nothing, and Bi's in Bi₂Se₃ by over half.", "The remaining notes are on the crystal's structure and ground state.", "In a wide-gap oxide of Ti, V, Nb, Ta, Mo or W, the gap in r²SCAN is typically 0 to 15% below the measured edge of absorption, by our tests."], "caution": "Some of these results are doubtful; see the notes after them.", "values": {"sites": {"Lu": {"Vzz_1e21_V_per_m2": -13.7, "asymmetry": 0.96, "isotope": "175Lu", "quadrupole_coupling_size_MHz": 1155, "highest_NQR_line_MHz": 223}, "Ti": {"Vzz_1e21_V_per_m2": 5.0, "asymmetry": 0.33, "Vzz_axis": "at 87° to its shortest bond (to O)", "isotope": "49Ti", "quadrupole_coupling_size_MHz": 29.8, "highest_NQR_line_MHz": 6.32}, "O1": {"Vzz_1e21_V_per_m2": -3.05, "asymmetry": 0.78, "isotope": "17O", "quadrupole_coupling_size_MHz": 1.89, "highest_NQR_line_MHz": 0.517}, "O2": {"Vzz_1e21_V_per_m2": -1.48, "asymmetry": 0.25, "isotope": "17O", "quadrupole_coupling_size_MHz": 0.919, "highest_NQR_line_MHz": 0.272}, "O3": {"Vzz_1e21_V_per_m2": 1.22, "asymmetry": 0.98, "isotope": "17O", "quadrupole_coupling_size_MHz": 0.755, "highest_NQR_line_MHz": 0.2}}}, "structure": {"cell": {"a": 11.428, "b": 5.192, "c": 7.387, "beta": 113.73}, "sites": [["Lu", "8f", 0.1395, 0.489, 0.2552], ["Ti", "4a", 0, 0, 0], ["O", "4e", 0, 0.169, 0.25], ["O", "8f", 0.0741, 0.3188, 0.9584], ["O", "8f", 0.1704, 0.1501, 0.6405]], "relaxed_in": "r²SCAN", "starting_structure": "a calculated one from the Alexandria database"}, "ground_state": {"method": "r²SCAN", "program": "dft", "energy_above_hull_meV_per_atom": 65, "magnetic_order": "none"}, "notes_on_the_results": {"notes": ["Where the asymmetry is near 1, Vzz's sign and axis say little.", "The remaining notes are on the crystal's structure and ground state.", "The crystal lies 65 meV per atom above another structure of this formula, one from the Materials Project in space group Pnma."]}, "run_times": {"this_property": ["r²SCAN single point with electric field gradients (16 atoms, 200 k-points): 10 s on 16 vCPUs (AMD EPYC)."]}}